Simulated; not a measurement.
{"formula": "BiInO3", "space_group": "Pcca", "property": "Seebeck coefficient against doping and temperature", "of": {"carriers": "electrons"}, "method": {"name": "Boltzmann equation at a constant relaxation time, on r²SCAN's bands with spin–orbit coupling", "program": "The DFT code and BoltzTraP2 26.3.1", "known_error": "In our only tests with gaps over 1 eV in r²SCAN, on three oxides and TiCoSb, whose gaps reach 2.2 eV, it fell short of all 14 measured coefficients, typically by a third. Our checks add no k-points between the lines that a note describes, so a value can occasionally be off by several times what they show, above all where many bands cross near an edge, as in a supercell."}, "notes": ["Each mass is that of one parabolic band with as many electrons and the same conductivity or Seebeck coefficient.", "The values without an axis are for grains of all orientations side by side.", "While one sign of carrier conducts, the coefficient depends on how the relaxation time changes with energy, and not on its length. The second set of values has scattering in proportion to the density of states, which in doped crystals missed measurements by more, nearly always falling short, and sometimes had the wrong sign.", "The highest power factor is sought among the dopings of 10¹⁷ to 10²¹ per cm³ that give the coefficient the carriers' own sign, and leave the Fermi level within 0.5 eV of the gap.", "Doping only moves the Fermi level in the static crystal's bands, which is crude at 10²¹ per cm³. Phonon drag and polarons are left out, and whether the crystal can be so doped or so heated isn't calculated.", "The remaining notes are on the crystal's structure and ground state.", "The gap of an oxide of Zn, Cd, In or tetravalent Sn in r²SCAN is often half the real one.", "With spin–orbit coupling a gap in r²SCAN is usually too narrow, so it needn't be nearer the real one than the gap without."], "structure": {"cell": {"a": 5.505, "b": 5.458, "c": 10.388}, "sites": [["Bi", "4d", 0.25, 0, 0.1107], ["In", "4e", 0.25, 0.5, 0.3727], ["O", "4c", 0, 0.3342, 0.25], ["O", "8f", 0.059, 0.2286, 0.9669]], "relaxed_in": "r²SCAN", "starting_structure": "a calculated one from the Alexandria database"}, "values": {"net_doping_per_cm3": [1e+18, 1e+19, 1e+20, 1e+21], "seebeck_coefficient_microvolt_per_K": {"300 K": [-357, -172, -50, null], "600 K": [-448, -255, -95, null], "900 K": [-503, -307, -133, null]}, "seebeck_coefficient_with_scattering_by_density_of_states_microvolt_per_K": {"300 K": [-311, -131, -27, null], "600 K": [-397, -206, -57, null], "900 K": [-448, -254, -85, null]}, "seebeck_coefficient_by_axis_microvolt_per_K": {"a": {"300 K": [-358, -172, -51, null], "600 K": [-449, -256, -97, null], "900 K": [-505, -309, -135, null]}, "b": {"300 K": [-356, -170, -48, null], "600 K": [-446, -252, -92, null], "900 K": [-499, -303, -128, null]}, "c": {"300 K": [-358, null, -50, null], "600 K": [-450, -256, -97, null], "900 K": [-505, -309, -135, null]}}, "conductivity_over_relaxation_time_1e18_per_ohm_m_s": {"300 K": [0.079, 0.78, 7.0, null], "600 K": [0.075, 0.75, 6.8, null], "900 K": [0.072, 0.71, 6.6, null]}, "conductivity_over_relaxation_time_by_axis_1e18_per_ohm_m_s": {"a": {"300 K": [0.09, 0.89, 8.1, null], "600 K": [0.086, 0.85, 7.9, null], "900 K": [0.082, 0.82, 7.7, null]}, "b": {"300 K": [0.072, 0.7, 6.1, null], "600 K": [0.067, 0.66, 5.9, null], "900 K": [0.063, 0.62, 5.6, null]}, "c": {"300 K": [0.076, null, 6.9, null], "600 K": [0.073, 0.72, 6.7, null], "900 K": [0.07, 0.69, 6.5, null]}}, "undoped_seebeck_coefficient_microvolt_per_K": {"900 K": -769}, "undoped_seebeck_coefficient_with_scattering_by_density_of_states_microvolt_per_K": {"900 K": -949}, "undoped_seebeck_coefficient_by_axis_microvolt_per_K": {"a": {"900 K": -668}, "b": {"900 K": -730}, "c": {"900 K": -943}}, "undoped_conductivity_over_relaxation_time_1e18_per_ohm_m_s": {"900 K": 0.00022}, "undoped_conductivity_over_relaxation_time_by_axis_1e18_per_ohm_m_s": {"a": {"900 K": 0.00027}, "b": {"900 K": 0.0002}, "c": {"900 K": 0.0002}}, "undoped_carriers_of_each_sign_per_cm3": {"900 K": 2800000000000000.0}, "fermi_level_above_the_conduction_band_bottom_eV": {"300 K": [-0.04, 0.03, 0.21, null], "600 K": [-0.14, -0.01, 0.2, null], "900 K": [-0.26, -0.07, 0.18, null]}, "conductivity_mass_in_electron_masses": {"300 K": [0.36, 0.36, 0.4, null], "600 K": [0.37, 0.38, 0.41, null], "900 K": [0.39, 0.4, 0.43, null]}, "seebeck_mass_in_electron_masses": {"300 K": [0.34, 0.35, 0.36, null], "600 K": [0.35, 0.35, 0.37, null], "900 K": [0.36, 0.36, 0.37, null]}, "highest_power_factor_over_relaxation_time_1e10_W_per_m_K2_s": {"300 K": 2.4, "600 K": 6.6, "900 K": 12}, "doping_at_that_power_factor_per_cm3": {"300 K": 2e+19, "600 K": 5e+19, "900 K": 9e+19}, "seebeck_coefficient_at_that_power_factor_microvolt_per_K": {"300 K": -135, "600 K": -135, "900 K": -138}, "gap_of_these_bands_eV": 1.74}, "ground_state": {"method": "r²SCAN", "program": "dft", "energy_above_hull_meV_per_atom": 70, "magnetic_order": "none"}, "notes_on_the_results": {"notes": ["The bands have a gap of 1.74 eV, against a gap of 1.86 eV without spin–orbit coupling.", "Within 0.3 eV of their bottom, the conduction bands have minima at the zone-boundary point k = (0, 0.5, 0) (one valley). Here k is in the reciprocal axes of the conventional cell. Valleys with a barrier of under 15 meV between them count as one. Where two bands cross, the interpolation can make the crossing look like a valley.", "The sums count the calculated bands' states within 1.2 eV of the band edges, with BoltzTraP2's limit on the Fermi function's argument (fd._FD_XMAX) set to 60. For the second set, our script finds the mean squared velocity at each energy in bins of 0.005 meV, on up to eight randomly shifted k-meshes.", "BoltzTraP2 interpolated the bands from 365 k-points that symmetry leaves distinct, and misses further points near the edges by about 2 meV. The crystal's lattice planes lie up to 10.4 Å apart, so each k-point near a band edge was put on a line of 12 across the zone, at right angles to those planes. As a check, the sums were repeated with lines of half as many, and with a Fourier series that is smoother from one line to the next, each time with other random shifts. That changes the given tables of Seebeck coefficients and conductivities by 4% or less, with a coefficient's size taken as at least 86 μV/K and at most 500. Any that it changes by over 5%, or doesn't give, is null, as is an axis's coefficient wherever its conductivity is. So is any mass or power factor that rests on one, or itself changes by over 10%, or whose best doping isn't settled.", "The undoped values hang on the gap, and the coefficient above all on the assumption that electrons and holes have the same relaxation time. At 900 K they hold only for a perfect crystal, since a real one's defects can outnumber so few carriers. At 300 and 600 K so few carriers cross the gap that they aren't given.", "A Seebeck coefficient is also null where the Fermi level would lie over 0.5 eV beyond the gap, which wasn't calculated.", "The remaining notes are on the crystal's structure and ground state.", "Another structure of this formula, one from the Materials Project in space group Pna2_1, lies 42 meV per atom below the crystal."]}, "run_times": {"this_property": ["r²SCAN+SOC single point with band energies, 3 runs (20 atoms, 36 k-points): from 39 s (bands at 36 k-points) to 84 s (bands at 124 k-points) on 16 vCPUs (Intel Xeon), summing to 2.7 min.", "r²SCAN+SOC single point with band energies (20 atoms, 36 k-points, bands at 207 k-points): 4.3 min on 16 vCPUs (Intel Xeon).", "BoltzTraP2, band interpolation and Boltzmann transport, 3 runs (20 atoms, 8 bands): from 9 s (238 irreducible k-points) to 11 s (365 irreducible k-points) on 4 vCPUs (Intel Xeon), summing to 30 s.", "BoltzTraP2, band interpolation and search for valleys (20 atoms, 8 bands, 164 irreducible k-points): 3 s on 4 vCPUs (Intel Xeon).", "Together these used 1.9 vCPU-hours."]}}